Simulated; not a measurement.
{"material": "amorphous SiO₂/largely crystalline HfO₂ with an oxide layer of 75% Ce and 25% Ga", "family": "dipole layers between amorphous silica and largely crystalline hafnia", "design": {"dopant": "Ce", "codopant": "Ga", "share": 25}, "added_cations_1e14_per_cm2": {"Ce": 5.44, "Ga": 1.81}, "method": "Learned potentials made this structure. NEP89 quenched the two films, and PET-MAD relaxed them, and then, with every mass set to 25 u, melted the middle of the stack at 5000 K, held it at 3200 K for 4.5 ps, cooled it to 1400 K in 9 ps and then to 100 K, and relaxed it. r²SCAN at 500 eV (PAW, Γ point, dipole correction) then relaxed it for up to 12 steps, towards 0.12 eV/Å. Atoms tagged 0 stayed where the potentials put them, and those tagged 2 moved as one body. The undoped stacks' and crystalline oxides' values were calculated beforehand in the DFT code, with the same PAW files. A threshold shift is the vacuum step of a blank, which is the same stack with a layer of HfO₂, less this stack's.", "check_against_measurements": "This method missed its check: for six elements, differences between mean shifts were 0.32 V off, where 0.25 was allowed and predicting no change gives 0.44. That supports a large change's direction, and not its size. The other quantities are unchecked. No measured shift was compared for Ce. No measured shift was compared for Ga.", "limits": "There is no silicon channel, gate metal or fixed charge, and the layer was put at the interface by hand. The potentials have no explicit long-range electrostatics. PET-MAD's energies favour large dipoles more than r²SCAN's do, so it probably exaggerates differences between layers. The slab's free faces can set its gap. The melt's height is fixed by an assumed volume for each oxide, which the added thickness mostly repeats.", "note": "This is one small glass. Its step scatters from glass to glass by 0.6 to 1.2 V, depending on the layer, so only the mean of many is a prediction. A state's shares are as the DFT code divides it among the atoms, and another division would give other shares.", "zero_of_the_shifts": "The blank only adds HfO₂ to HfO₂, which should shift nothing, yet its vacuum step lies 0.26 ± 0.05 V from that of the stack with no layer, for an unknown cause. So the zero of these shifts is unsure by about that much, and those from the blank were mostly more negative than the measured ones.", "threshold_shift_of_all_cells_V": {"mean": -0.463, "standard_error": 0.065, "cells": 123, "mean_from_the_stack_with_no_layer": -0.201}, "r2SCAN": {"vacuum_step_hafnia_less_silica_eV": -1.28, "slab_gap_eV": 1.145, "highest_filled_state_shares": {"O": 0.95, "Si": 0.0, "Hf": 0.05, "Ce": 0.01, "Ga": 0.0}, "lowest_empty_state_shares": {"O": 0.04, "Si": 0.0, "Hf": 0.0, "Ce": 0.96, "Ga": 0.0}, "threshold_shift_V": -0.395, "largest_force_left_eV_per_angstrom": 0.091, "dopants": {"Ce": {"effective_coordination_number": 4.99, "oxygen_bond_angstrom": 2.241, "share_of_its_oxygens_on_Si": 0.3, "share_of_its_oxygens_on_Hf": 0.73}, "Ga": {"effective_coordination_number": 3.88, "oxygen_bond_angstrom": 1.856, "share_of_its_oxygens_on_Si": 0.38, "share_of_its_oxygens_on_Hf": 0.62}}, "Si_O_Si_bridges": 41, "oxygens_on_one_Si": 14, "O_O_bonds": 0}, "structure_from_the_learned_potentials": {"cell_angstrom": [10.5, 10.5, 29.0], "elements": "O O O Si O O O Si Si Si O O O O Si O O O O O O O O O O Si Si O O O Si Si O Si O O Si O O O Si Si Si O Si O O Si O O O O O O O O Si O Si O O Si Si O Si O Si Si O Si O O O Hf O O Hf O O Hf O O O Hf O O Hf Hf Hf O O Hf Hf O O O Hf Hf O O O O O O O Hf O Hf Hf Hf O O O O O O O Hf O O Hf O O Hf O Hf O O O Hf Hf O Hf O O O O O O O O Hf Hf O O Ce O O Ce O Ga O Ce O O O Ga Ce O O O Ce O O O O Ce", "tags": "10011101101011011000001010011010111000100000101001110010001011000011011122122111111212222111221121222212211112121222111122112111111121211222212111111111111111111111111", "positions_angstrom": [[8.556, 2.483, 13.438], [8.244, 7.063, 5.008], [1.873, 1.411, 6.827], [1.625, 8.046, 15.855], [9.848, 8.845, 13.283], [2.464, 6.365, 10.02], [1.326, 9.439, 7.096], [6.486, 6.1, 10.636], [9.968, 2.738, 9.463], [7.905, 9.722, 8.303], [6.759, 1.394, 11.651], [9.821, 8.393, 6.286], [7.398, 5.894, 9.276], [9.093, 8.728, 15.854], [4.308, 3.884, 6.216], [5.408, 2.81, 13.743], [6.152, 2.48, 9.325], [9.495, 9.501, 8.633], [7.973, 9.884, 5.092], [5.726, 4.216, 5.493], [7.394, 2.097, 5.36], [3.8, 10.243, 7.321], [7.149, 2.468, 16.391], [7.485, 3.846, 7.409], [5.047, 6.762, 10.284], [7.238, 3.66, 5.796], [0.405, 1.994, 6.576], [8.655, 1.96, 10.009], [7.247, 0.428, 14.137], [1.698, 5.361, 7.563], [6.758, 6.988, 13.549], [2.68, 9.256, 7.944], [4.022, 3.608, 10.542], [2.499, 9.914, 11.018], [0.79, 2.671, 10.366], [7.784, 0.582, 7.422], [1.443, 4.853, 6.032], [3.001, 4.612, 5.522], [3.1, 0.863, 11.347], [8.394, 4.509, 5.018], [8.338, 4.94, 8.267], [3.43, 1.327, 7.216], [1.965, 6.646, 8.502], [0.536, 7.417, 8.559], [9.54, 7.95, 14.537], [4.382, 4.26, 7.82], [9.418, 4.277, 9.284], [0.031, 8.687, 7.689], [7.431, 8.528, 7.264], [2.311, 9.751, 9.418], [3.632, 6.082, 12.414], [10.448, 5.044, 12.776], [0.649, 3.451, 5.939], [0.347, 5.81, 5.229], [7.084, 10.295, 9.592], [4.195, 2.248, 6.129], [9.213, 5.822, 5.544], [9.158, 5.789, 7.171], [7.138, 1.4, 10.068], [9.852, 1.128, 5.696], [1.12, 7.978, 17.435], [10.397, 10.258, 12.738], [8.248, 0.815, 5.868], [3.086, 7.684, 7.883], [8.273, 8.459, 5.849], [10.147, 2.132, 7.972], [3.6, 6.974, 11.053], [4.68, 3.169, 9.106], [3.798, 1.894, 8.689], [7.864, 1.114, 12.82], [3.343, 8.55, 11.41], [7.085, 7.033, 11.898], [9.277, 0.905, 21.716], [5.354, 9.742, 22.417], [7.435, 4.641, 18.96], [4.08, 2.599, 23.615], [5.553, 6.062, 22.105], [5.407, 9.485, 20.297], [9.62, 7.809, 21.354], [3.787, 4.376, 19.538], [3.255, 6.341, 18.079], [7.247, 6.809, 21.029], [2.72, 3.551, 12.715], [2.973, 7.625, 23.361], [1.396, 3.025, 15.163], [1.185, 4.275, 21.922], [5.447, 2.529, 22.075], [7.907, 0.862, 23.253], [0.515, 6.271, 21.905], [7.868, 2.148, 19.37], [1.334, 5.246, 16.401], [4.287, 0.601, 19.553], [2.733, 4.278, 23.224], [3.534, 9.58, 23.81], [9.07, 3.689, 21.507], [5.036, 5.999, 19.987], [0.114, 2.473, 22.182], [1.119, 0.893, 18.867], [6.152, 8.01, 22.906], [7.002, 5.85, 23.602], [3.939, 4.182, 21.579], [6.467, 4.248, 21.698], [2.038, 4.145, 18.597], [8.867, 9.383, 23.215], [1.278, 8.22, 22.452], [6.862, 6.667, 19.001], [6.945, 6.016, 16.892], [2.003, 0.979, 15.136], [9.279, 3.772, 19.512], [8.128, 7.484, 22.776], [2.767, 1.837, 19.303], [9.276, 2.532, 23.734], [8.989, 4.427, 15.112], [1.602, 2.608, 23.787], [1.703, 6.033, 23.666], [1.257, 0.616, 22.246], [5.782, 0.866, 18.201], [3.717, 7.767, 19.514], [7.982, 8.394, 18.868], [0.492, 7.237, 14.893], [10.364, 9.712, 21.653], [4.006, 7.652, 21.703], [10.484, 9.801, 19.611], [2.745, 3.722, 16.646], [6.29, 10.419, 23.992], [6.39, 2.944, 18.204], [3.025, 7.387, 15.463], [0.162, 2.268, 19.96], [5.123, 2.677, 19.936], [1.119, 6.005, 18.346], [4.716, 4.277, 12.631], [8.83, 0.139, 17.694], [8.039, 4.176, 23.1], [5.34, 7.735, 18.112], [6.57, 0.801, 21.688], [2.007, 6.73, 20.173], [10.34, 5.422, 19.912], [6.8, 2.614, 23.583], [9.432, 5.908, 23.112], [3.956, 0.803, 21.739], [4.158, 5.89, 23.624], [9.618, 8.682, 17.739], [2.832, 0.998, 23.385], [0.763, 1.248, 16.985], [3.682, 4.75, 15.151], [8.468, 4.568, 13.039], [8.358, 6.898, 14.096], [6.354, 4.637, 11.353], [5.356, 1.204, 15.025], [1.598, 9.593, 15.561], [2.442, 2.558, 11.167], [9.491, 3.679, 17.469], [4.898, 6.583, 16.133], [1.023, 9.849, 11.674], [0.378, 0.807, 13.872], [9.559, 6.564, 17.666], [8.656, 5.286, 16.702], [1.631, 5.055, 14.073], [6.219, 5.452, 13.808], [3.495, 1.858, 16.34], [5.866, 7.904, 14.49], [7.592, 0.052, 19.385], [4.674, 4.028, 17.734], [3.678, 0.451, 14.179], [9.058, 0.342, 12.056], [2.907, 9.676, 19.128], [9.263, 2.163, 15.884]]}, "structure_after_r2SCAN": {"cell_angstrom": [10.5, 10.5, 29.0], "elements": "O O O Si O O O Si Si Si O O O O Si O O O O O O O O O O Si Si O O O Si Si O Si O O Si O O O Si Si Si O Si O O Si O O O O O O O O Si O Si O O Si Si O Si O Si Si O Si O O O Hf O O Hf O O Hf O O O Hf O O Hf Hf Hf O O Hf Hf O O O Hf Hf O O O O O O O Hf O Hf Hf Hf O O O O O O O Hf O O Hf O O Hf O Hf O O O Hf Hf O Hf O O O O O O O O Hf Hf O O Ce O O Ce O Ga O Ce O O O Ga Ce O O O Ce O O O O Ce", "tags": "10011101101011011000001010011010111000100000101001110010001011000011011122122111111212222111221121222212211112121222111122112111111121211222212111111111111111111111111", "positions_angstrom": [[8.572, 2.045, 13.327], [8.244, 7.063, 5.008], [1.873, 1.411, 6.827], [1.635, 7.574, 15.644], [9.776, 8.406, 13.012], [2.423, 6.3, 10.011], [1.326, 9.439, 7.096], [6.438, 5.97, 10.61], [9.961, 2.728, 9.446], [7.905, 9.722, 8.303], [6.747, 1.284, 11.562], [9.821, 8.393, 6.286], [7.382, 5.844, 9.275], [9.17, 8.334, 15.647], [4.308, 3.884, 6.216], [5.438, 2.482, 13.578], [6.161, 2.468, 9.258], [9.495, 9.501, 8.633], [7.973, 9.884, 5.092], [5.726, 4.216, 5.493], [7.394, 2.097, 5.36], [3.8, 10.243, 7.321], [7.138, 1.865, 16.147], [7.485, 3.846, 7.409], [5.008, 6.608, 10.215], [7.238, 3.66, 5.796], [0.405, 1.994, 6.576], [8.642, 1.967, 10.028], [7.214, -0.055, 13.852], [1.698, 5.361, 7.563], [6.765, 6.734, 13.491], [2.68, 9.256, 7.944], [4.026, 3.545, 10.514], [2.554, 9.781, 11.016], [0.787, 2.597, 10.328], [7.784, 0.582, 7.422], [1.443, 4.853, 6.032], [3.001, 4.612, 5.522], [3.143, 0.746, 11.286], [8.394, 4.509, 5.018], [8.338, 4.94, 8.267], [3.43, 1.327, 7.216], [1.965, 6.646, 8.502], [0.536, 7.417, 8.559], [9.549, 7.546, 14.322], [4.382, 4.26, 7.82], [9.425, 4.267, 9.275], [0.031, 8.687, 7.689], [7.431, 8.528, 7.264], [2.286, 9.691, 9.426], [3.616, 5.904, 12.357], [10.247, 4.689, 12.562], [0.649, 3.451, 5.939], [0.347, 5.81, 5.229], [7.048, 10.272, 9.558], [4.195, 2.248, 6.129], [9.213, 5.822, 5.544], [9.158, 5.789, 7.171], [7.128, 1.381, 9.988], [9.852, 1.128, 5.696], [1.118, 7.398, 17.2], [10.301, 9.878, 12.618], [8.248, 0.815, 5.868], [3.086, 7.684, 7.883], [8.273, 8.459, 5.849], [10.147, 2.132, 7.972], [3.596, 6.833, 11.032], [4.696, 3.168, 9.076], [3.798, 1.894, 8.689], [7.85, 0.75, 12.624], [3.4, 8.422, 11.375], [6.998, 6.906, 11.864], [9.253, 0.218, 21.433], [5.33, 9.054, 22.134], [7.425, 4.016, 18.635], [4.056, 1.912, 23.332], [5.529, 5.375, 21.822], [5.378, 8.83, 20.016], [9.596, 7.134, 21.059], [3.744, 3.696, 19.269], [3.234, 5.746, 17.749], [7.225, 6.122, 20.746], [2.666, 3.333, 12.572], [2.949, 6.937, 23.078], [1.436, 2.543, 14.862], [1.161, 3.588, 21.639], [5.423, 1.842, 21.791], [7.883, 0.175, 22.97], [0.491, 5.584, 21.621], [7.819, 1.539, 19.111], [1.348, 4.758, 16.068], [4.236, -0.065, 19.274], [2.709, 3.591, 22.941], [3.51, 8.892, 23.527], [9.059, 3.022, 21.229], [5.005, 5.317, 19.686], [0.09, 1.786, 21.898], [1.07, 0.294, 18.574], [6.128, 7.323, 22.623], [6.978, 5.162, 23.319], [3.915, 3.495, 21.296], [6.443, 3.56, 21.414], [2.029, 3.525, 18.234], [8.843, 8.696, 22.932], [1.254, 7.532, 22.169], [6.823, 6.042, 18.743], [6.931, 5.494, 16.655], [1.978, 0.509, 14.906], [9.24, 3.125, 19.247], [8.104, 6.796, 22.493], [2.72, 1.191, 19.074], [9.252, 1.845, 23.451], [8.975, 3.946, 14.904], [1.578, 1.921, 23.504], [1.679, 5.346, 23.382], [1.233, -0.071, 21.963], [5.744, 0.227, 17.925], [3.693, 7.114, 19.246], [7.954, 7.767, 18.612], [0.501, 6.83, 14.625], [10.34, 9.025, 21.37], [3.982, 6.965, 21.42], [10.524, 9.138, 19.329], [2.805, 3.256, 16.301], [6.266, 9.732, 23.709], [6.348, 2.311, 17.955], [3.01, 6.916, 15.196], [0.114, 1.618, 19.672], [5.089, 2.01, 19.651], [1.099, 5.387, 18.071], [4.642, 4.057, 12.666], [8.842, -0.454, 17.545], [8.015, 3.488, 22.817], [5.317, 7.153, 17.884], [6.546, 0.114, 21.405], [2.015, 6.013, 19.884], [10.319, 4.768, 19.617], [6.776, 1.927, 23.3], [9.408, 5.221, 22.829], [3.932, 0.116, 21.456], [4.134, 5.203, 23.34], [9.624, 8.092, 17.547], [2.808, 0.311, 23.102], [0.699, 0.781, 16.722], [3.735, 4.314, 14.809], [8.324, 4.149, 12.88], [8.356, 6.484, 13.974], [6.325, 4.497, 11.316], [5.324, 0.722, 14.717], [1.642, 9.132, 15.415], [2.481, 2.407, 10.974], [9.525, 3.124, 17.201], [4.889, 6.159, 15.891], [1.104, 9.677, 11.731], [0.11, 0.318, 13.912], [9.577, 5.993, 17.392], [8.605, 4.715, 16.516], [1.496, 4.681, 13.854], [6.163, 5.221, 13.759], [3.469, 1.337, 16.081], [5.921, 7.661, 14.46], [7.52, -0.586, 19.13], [4.662, 3.412, 17.46], [3.607, 0.009, 13.879], [9.031, -0.014, 11.824], [2.906, 9.01, 18.822], [9.272, 1.627, 15.606]]}, "run_times": ["melt and quench of 2 cells with the learned potential PET-MAD, 64 runs (167 atoms): 2,063 to 5,001 s each on 4 vCPUs (AMD EPYC, Intel Xeon).", "r²SCAN relaxation, 128 runs (167 atoms): 434 to 13,799 s each on 16 vCPUs (AMD EPYC, Intel Xeon).", "HSE06 single point, 4 runs (167 atoms): 563 to 1,136 s each on 16 vCPUs (AMD EPYC, Intel Xeon)."]}